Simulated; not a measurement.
{"formula": "Zr6Co2Cu", "space_group": "Immm", "property": "magnetic ground state among collinear orders", "method": {"name": "r²SCAN", "program": "dft", "known_error": "On metals of V to Ni other than oxides and halides in our tests, it told rightly whether a magnet has a net moment or is an antiferromagnet in 82 of 96, made strong magnets' net moments 14% too large on average, and gave moments to 13 of 22 that have no magnetic order. Its competing phases and elements may have used any of our builds. Put on one zero, their energies agreed within 0.13 meV per atom in nine of ten, but about one magnetic run in fifty ended in another state."}, "notes": ["r²SCAN puts the magnetic metals Cr, Fe and Co too low in energy beside many of their compounds, so one that has been made can seem unstable, most of all where that element is among its competing phases."], "structure": {"cell": {"a": 8.22, "b": 8.615, "c": 9.73}, "sites": [["Zr", "8l", 0, 0.3033, 0.225], ["Zr", "8m", 0.1976, 0, 0.1719], ["Zr", "8n", 0.3004, 0.3147, 0], ["Co", "4g", 0, 0.1584, 0], ["Co", "4i", 0, 0, 0.3698], ["Cu", "2b", 0, 0.5, 0.5], ["Cu", "2d", 0.5, 0, 0.5]], "relaxed_in": "r²SCAN", "starting_structure": "a calculated one from the Alexandria database"}, "values": {"magnetic_order": "none", "kind_of_order_is_decided_in_this_method": true, "net_moment_μB_per_formula_unit": 0.0}, "ground_state": {"method": "r²SCAN", "program": "dft", "energy_above_hull_meV_per_atom": 85}, "notes_on_the_results": {"notes": ["No lower state came from starting with parallel or opposed spins. The first, coarse run had moments, which died in the relaxation."]}}